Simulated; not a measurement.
{"material": "amorphous SiO₂/largely crystalline HfO₂ with an oxide layer of Tm, at 3.6×10¹⁴ cations/cm²", "family": "thinner and thicker dipole layers between amorphous silica and largely crystalline hafnia", "design": {"dopant": "Tm", "codopant": null, "share": 50, "cations": 4}, "added_cations_1e14_per_cm2": {"Tm": 3.63}, "method": "Learned potentials made this structure. NEP89 quenched the two films, and PET-MAD relaxed them, and then, with every mass set to 25 u, melted the middle of the stack at 5000 K, held it at 3200 K for 4.5 ps, cooled it to 1400 K in 9 ps and then to 100 K, and relaxed it. r²SCAN in our DFT code at 500 eV (PAW, Γ point, dipole correction) then relaxed it for up to 12 steps, towards 0.12 eV/Å. Atoms tagged 0 stayed where the potentials put them, and those tagged 2 moved as one body. The undoped stacks' and crystalline oxides' values were calculated beforehand in our DFT code, with the same PAW files. A threshold shift is the vacuum step of a blank, which is the same stack with a layer of HfO₂, less this stack's. The learned potential is poor for open 4f shells, so it melted Lu in place of Tm, and only the DFT relaxation tells the two apart. There Tm is trivalent, with its 4f electrons held in the core, so their levels are left out of the gap. The blank's layer has as many cations as this one. What HSE06 adds to the blank is taken from a blank with eight. No cell was tested for whether bonds still join the silica to the hafnia.", "check_against_measurements": "At this dose the method failed its check. With La, Al and Y, mean shifts from the blank were 0.165 V off, where predicting no shift gives 0.166, though the three came out in the measured order. From the stack with no layer, which wasn't the check's zero, they were 0.05 V off. The measured values were interpolated or scaled from other doses, and the other elements and quantities are unchecked at this one. No measured shift was compared for Tm.", "limits": "There is no silicon channel, gate metal or fixed charge, and the layer was put at the interface by hand. The potentials have no explicit long-range electrostatics. PET-MAD's energies favour large dipoles more than r²SCAN's do, so it probably exaggerates differences between layers. The slab's free faces can set its gap. The melt's height is fixed by an assumed volume for each oxide, which the added thickness mostly repeats.", "note": "This is one small glass. Its step scatters from glass to glass by 0.6 to 1.2 V, depending on the layer, so only the mean of many is a prediction. A state's shares are as our DFT code divides it among the atoms, and another division would give other shares.", "caution": "Some of these results are doubtful; see the notes after them.", "zero_of_the_shifts": "The blank only adds HfO₂ to HfO₂, which should shift nothing, yet its vacuum step lies 0.21 ± 0.05 V from that of the stack with no layer, for an unknown cause. So the zero of these shifts is unsure by about that much, and those from the blank were mostly more negative than the measured ones. This layer's mean shift is negative from the blank and positive from the stack with no layer, so the calculation doesn't show which way it moves a threshold.", "threshold_shift_of_all_cells_V": {"mean": -0.012, "standard_error": 0.068, "cells": 128, "mean_from_the_stack_with_no_layer": 0.201}, "r2SCAN": {"vacuum_step_hafnia_less_silica_eV": -2.111, "slab_gap_eV": 3.835, "highest_filled_state_shares": {"O": 0.95, "Si": 0.03, "Hf": 0.0, "Tm": 0.02}, "lowest_empty_state_shares": {"O": 0.41, "Si": 0.0, "Hf": 0.59, "Tm": 0.0}, "threshold_shift_V": 0.737, "largest_force_left_eV_per_angstrom": 0.718, "dopants": {"Tm": {"effective_coordination_number": 4.25, "oxygen_bond_angstrom": 2.148, "share_of_its_oxygens_on_Si": 0.5, "share_of_its_oxygens_on_Hf": 0.56}}, "Si_O_Si_bridges": 44, "oxygens_on_one_Si": 8, "O_O_bonds": 0}, "structure_from_the_learned_potentials": {"cell_angstrom": [10.5, 10.5, 28.0], "elements": "O O O O Si O Si O O O O O Si O O Si Si Si O Si Si O O O Si O Si O O Si O O O Si O O O O O Si Si O O Si O O O O O Si Si O O O O O O Si Si O Si O O O Si Si O O Si O O Si O Hf Hf O O O O O O O O O O O O Hf O O Hf Hf O O O Hf Hf O O Hf O Hf Hf O Hf Hf Hf Hf O O Hf O Hf O O O O O O O O O O Hf O O O O Hf Hf Hf Hf O O O O Hf O Hf O O Hf O O O O O O Tm Tm O O Tm Tm", "tags": "0100111100100001010001101111000100100000111011001000101111110001101011012121122222111221122212221112111211211122221211112111212221121222222121111111111111", "positions_angstrom": [[7.958, 3.794, 7.742], [6.094, 8.449, 10.127], [5.118, 6.359, 5.442], [9.864, 5.05, 6.191], [2.88, 9.764, 9.638], [0.808, 2.838, 9.904], [3.225, 4.731, 11.004], [6.132, 10.092, 12.091], [9.252, 0.925, 7.893], [0.346, 1.408, 5.76], [2.315, 4.38, 12.274], [6.62, 9.999, 7.756], [1.799, 3.466, 8.704], [5.679, 4.941, 7.53], [5.818, 0.955, 5.583], [10.402, 7.536, 13.343], [1.825, 1.175, 6.438], [5.978, 8.492, 11.78], [1.164, 7.209, 6.649], [4.845, 2.131, 6.133], [5.746, 4.946, 5.898], [6.448, 3.726, 9.785], [6.397, 2.31, 11.899], [1.703, 10.051, 6.443], [0.937, 1.341, 10.574], [4.779, 7.73, 12.513], [8.083, 6.326, 11.872], [7.286, 4.91, 12.018], [5.318, 7.782, 7.771], [0.31, 5.913, 7.223], [3.46, 8.271, 6.097], [2.772, 6.254, 10.564], [8.858, 8.914, 8.922], [5.643, 9.071, 8.705], [2.707, 8.841, 10.955], [2.117, 8.838, 8.522], [7.311, 4.863, 5.433], [4.976, 3.59, 5.381], [1.847, 2.175, 7.726], [2.095, 8.552, 6.923], [9.512, 7.522, 9.486], [0.775, 1.298, 12.166], [7.836, 0.599, 10.326], [9.296, 1.217, 6.264], [9.476, 6.242, 12.784], [3.112, 3.887, 9.589], [4.357, 10.012, 9.023], [9.771, 6.56, 8.248], [8.496, 6.611, 10.351], [6.4, 3.652, 8.214], [5.002, 7.804, 6.171], [8.697, 2.614, 5.688], [0.403, 7.674, 10.304], [8.28, 0.032, 5.714], [10.373, 0.247, 10.047], [8.154, 0.829, 13.139], [4.76, 4.525, 11.592], [8.983, 0.052, 9.27], [7.186, 0.836, 11.866], [3.193, 7.091, 15.451], [6.719, 10.214, 6.118], [3.318, 1.574, 5.86], [5.481, 2.404, 7.644], [2.207, 2.32, 16.836], [0.97, 1.749, 13.72], [8.514, 4.124, 6.245], [2.357, 0.729, 10.041], [6.064, 8.851, 5.494], [6.226, 3.83, 11.362], [7.281, 7.631, 12.344], [1.253, 4.799, 7.955], [1.841, 7.486, 11.044], [6.318, 2.47, 20.795], [8.877, 9.457, 18.381], [7.782, 2.467, 22.188], [7.683, 0.697, 18.781], [7.326, 2.377, 16.914], [1.065, 5.97, 20.798], [1.065, 9.474, 20.795], [1.068, 2.473, 20.804], [9.04, 9.483, 20.597], [3.829, 7.724, 22.554], [9.96, 9.662, 16.736], [2.56, 1.842, 13.957], [0.235, 5.965, 17.151], [6.635, 4.215, 22.617], [3.792, 9.484, 20.598], [0.884, 0.637, 17.075], [4.793, 2.333, 16.87], [3.827, 4.222, 22.564], [5.205, 7.718, 21.088], [7.787, 5.967, 22.186], [5.374, 6.028, 17.224], [1.39, 7.722, 22.607], [9.043, 2.471, 20.605], [5.199, 0.72, 21.087], [6.092, 4.084, 16.994], [4.856, 9.597, 17.045], [6.335, 7.503, 15.166], [10.449, 0.723, 21.09], [7.843, 7.582, 18.061], [6.163, 7.98, 16.986], [3.423, 9.355, 18.436], [6.64, 7.718, 22.613], [3.886, 5.967, 18.556], [6.211, 0.734, 17.411], [7.787, 9.472, 22.184], [3.513, 2.36, 18.502], [10.205, 0.706, 18.851], [0.385, 0.709, 14.887], [2.537, 5.97, 22.184], [6.314, 9.469, 20.798], [2.536, 2.471, 22.192], [9.075, 4.222, 22.561], [2.561, 4.33, 18.383], [1.383, 0.72, 22.616], [10.154, 2.479, 16.974], [7.874, 4.574, 17.952], [2.392, 0.635, 18.656], [0.32, 7.003, 14.806], [9.074, 0.719, 22.562], [10.158, 7.852, 19.014], [5.044, 4.062, 18.869], [9.22, 6.076, 18.492], [6.632, 0.72, 22.613], [1.963, 4.59, 15.458], [3.825, 0.723, 22.56], [1.386, 4.224, 22.619], [10.452, 7.723, 21.085], [8.797, 2.516, 18.422], [1.577, 7.527, 16.344], [10.451, 4.219, 21.093], [7.397, 9.762, 16.64], [9.042, 5.973, 20.601], [9.079, 7.724, 22.554], [3.794, 5.968, 20.601], [2.536, 9.475, 22.182], [3.792, 2.475, 20.606], [5.199, 4.216, 21.092], [10.207, 4.161, 18.971], [6.316, 5.966, 20.802], [0.979, 4.045, 17.147], [4.934, 7.806, 18.978], [4.928, 0.803, 18.991], [0.11, 3.102, 13.923], [2.518, 7.402, 18.225], [5.275, 4.403, 15.151], [2.06, 9.448, 16.806], [3.504, 3.112, 15.177], [4.821, 6.52, 14.243], [1.348, 7.224, 12.588], [9.712, 8.926, 13.3], [8.976, 10.243, 14.681], [0.877, 4.926, 13.626]]}, "structure_after_r2SCAN": {"cell_angstrom": [10.5, 10.5, 28.0], "elements": "O O O O Si O Si O O O O O Si O O Si Si Si O Si Si O O O Si O Si O O Si O O O Si O O O O O Si Si O O Si O O O O O Si Si O O O O O O Si Si O Si O O O Si Si O O Si O O Si O Hf Hf O O O O O O O O O O O O Hf O O Hf Hf O O O Hf Hf O O Hf O Hf Hf O Hf Hf Hf Hf O O Hf O Hf O O O O O O O O O O Hf O O O O Hf Hf Hf Hf O O O O Hf O Hf O O Hf O O O O O O Tm Tm O O Tm Tm", "tags": "0100111100100001010001101111000100100000111011001000101111110001101011012121122222111221122212221112111211211122221211112111212221121222222121111111111111", "positions_angstrom": [[7.958, 3.794, 7.742], [6.083, 8.473, 10.143], [5.118, 6.359, 5.442], [9.864, 5.05, 6.191], [2.882, 9.789, 9.614], [0.787, 2.871, 9.882], [3.317, 4.765, 10.899], [6.129, 10.146, 12.098], [9.252, 0.925, 7.893], [0.346, 1.408, 5.76], [2.409, 4.366, 12.159], [6.62, 9.999, 7.756], [1.799, 3.466, 8.704], [5.679, 4.941, 7.53], [5.818, 0.955, 5.583], [10.486, 7.765, 13.186], [1.825, 1.175, 6.438], [5.969, 8.541, 11.795], [1.164, 7.209, 6.649], [4.845, 2.131, 6.133], [5.746, 4.946, 5.898], [6.518, 3.725, 9.779], [6.394, 2.356, 11.902], [1.703, 10.051, 6.443], [0.925, 1.351, 10.489], [4.758, 7.786, 12.526], [8.1, 6.392, 11.902], [7.374, 4.936, 12.012], [5.318, 7.782, 7.771], [0.31, 5.913, 7.223], [3.46, 8.271, 6.097], [2.85, 6.285, 10.462], [8.858, 8.914, 8.922], [5.643, 9.071, 8.705], [2.733, 8.892, 10.95], [2.117, 8.838, 8.522], [7.311, 4.863, 5.433], [4.976, 3.59, 5.381], [1.847, 2.175, 7.726], [2.095, 8.552, 6.923], [9.54, 7.536, 9.474], [0.775, 1.321, 12.073], [7.833, 0.62, 10.306], [9.296, 1.217, 6.264], [9.491, 6.41, 12.863], [3.146, 3.879, 9.528], [4.357, 10.012, 9.023], [9.771, 6.56, 8.248], [8.569, 6.645, 10.396], [6.4, 3.652, 8.214], [5.002, 7.804, 6.171], [8.697, 2.614, 5.688], [0.466, 7.674, 10.232], [8.28, 0.032, 5.714], [10.378, 0.233, 10.005], [8.184, 0.925, 13.075], [4.828, 4.571, 11.498], [8.973, 0.05, 9.256], [7.177, 0.882, 11.829], [3.201, 7.352, 16.049], [6.719, 10.214, 6.118], [3.318, 1.574, 5.86], [5.481, 2.404, 7.644], [2.42, 2.742, 16.521], [1.031, 1.896, 13.548], [8.514, 4.124, 6.245], [2.347, 0.758, 9.966], [6.064, 8.851, 5.494], [6.297, 3.88, 11.346], [7.281, 7.69, 12.335], [1.253, 4.799, 7.955], [1.915, 7.509, 10.939], [6.542, 2.922, 20.443], [9.142, 9.877, 18.094], [8.007, 2.919, 21.836], [7.909, 1.182, 18.472], [7.527, 2.859, 16.581], [1.289, 6.422, 20.446], [1.289, 9.926, 20.443], [1.292, 2.925, 20.453], [9.265, 9.935, 20.245], [4.053, 8.176, 22.202], [10.412, 9.741, 16.534], [2.617, 1.946, 13.784], [0.408, 6.349, 16.888], [6.859, 4.667, 22.265], [4.016, 9.936, 20.246], [1.136, 1.066, 16.802], [4.996, 2.756, 16.51], [4.051, 4.674, 22.212], [5.429, 8.17, 20.736], [8.012, 6.419, 21.834], [5.55, 6.496, 16.873], [1.614, 8.174, 22.255], [9.267, 2.923, 20.254], [5.423, 1.172, 20.735], [6.232, 4.527, 16.699], [5.174, 10.09, 16.732], [6.43, 8.058, 14.948], [10.673, 1.175, 20.738], [8.058, 8.012, 17.84], [6.401, 8.446, 16.799], [3.686, 9.925, 18.148], [6.864, 8.17, 22.261], [3.9, 6.595, 18.091], [6.478, 1.199, 17.078], [8.012, 9.924, 21.832], [3.747, 2.858, 18.167], [10.424, 1.072, 18.487], [0.444, 0.904, 14.738], [2.761, 6.422, 21.832], [6.539, 9.921, 20.446], [2.76, 2.923, 21.84], [9.299, 4.674, 22.209], [2.755, 4.823, 18.024], [1.607, 1.172, 22.264], [10.374, 2.911, 16.681], [8.042, 5.009, 17.657], [2.61, 1.164, 18.42], [0.424, 7.661, 14.728], [9.298, 1.171, 22.21], [10.409, 8.247, 18.66], [5.227, 4.516, 18.513], [9.374, 6.462, 18.199], [6.856, 1.172, 22.261], [2.123, 4.87, 15.027], [4.049, 1.175, 22.208], [1.611, 4.676, 22.267], [10.676, 8.175, 20.733], [8.981, 3.01, 18.074], [1.399, 8.19, 16.49], [10.675, 4.671, 20.741], [7.771, 10.188, 16.408], [9.266, 6.425, 20.249], [9.303, 8.176, 22.202], [4.019, 6.42, 20.249], [2.76, 9.927, 21.83], [4.016, 2.927, 20.254], [5.424, 4.668, 20.74], [10.396, 4.585, 18.647], [6.54, 6.418, 20.45], [1.206, 4.467, 16.809], [5.158, 8.267, 18.604], [5.164, 1.274, 18.64], [0.134, 3.224, 13.714], [2.571, 8.134, 18.372], [5.354, 4.835, 14.871], [2.414, 10.015, 16.529], [3.664, 3.387, 14.747], [4.725, 6.919, 14.504], [1.402, 7.223, 12.481], [9.838, 9.134, 12.78], [9.146, 10.254, 14.424], [0.868, 5.041, 13.318]]}, "notes_on_the_results": {"known_limit": "Where our DFT code holds a lanthanide's 4f shell in the core, it uses pslibrary's PAW files with an added f projector. That projector was set by agreement with VASP, so a repeat in VASP isn't wholly independent. "}, "run_times": ["melt and quench of 2 cells with the learned potential PET-MAD, 64 runs (154 atoms): 1,906 to 5,126 s each on 4 vCPUs (AMD EPYC, Intel Xeon).", "r²SCAN relaxation in our DFT code, 128 runs (154 atoms): 114 to 823 s each on 16 vCPUs (AMD EPYC, Intel Xeon).", "HSE06 single point in our DFT code, 4 runs (154 atoms): 477 to 564 s each on 16 vCPUs (AMD EPYC)."]}